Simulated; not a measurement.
{"material": "amorphous Hf₇₂Si₂₈ oxynitride with 50% N", "nominal_atomic_percent": {"Hf": 27.69, "N": 30.77, "O": 30.77, "Si": 10.77}, "how_its_cells_were_made": "The learned potential PET-MAD-S 1.6 cooled 6 melts of about 99 atoms (starting temperature 4300 to 4500 K) at 94 to 99 K/ps, with its pressure corrected to DFT's, to 45% of their starting temperature, and then to 300 K in a few ps. VASP, in r²SCAN+rVV10 without spin, then relaxed each glass's atoms and volume at 0 K. Springs kept the hot anions from pairing. So fast a quench leaves more disorder than a real glass has, and the composition may really crystallise or unmix.", "cell": "Number 4 of 6. One cell's values scatter about the glass's.", "atoms_in_the_cell": {"Hf": 27, "N": 30, "O": 31, "Si": 11}, "structure": {"method": "A learned potential's quench, last relaxed in r²SCAN+rVV10 by our DFT code.", "cubic_cell_side_angstrom": 10.776, "positions_angstrom": {"Hf": [[10.63, 7.59, 3.52], [3.12, 0.88, 1.99], [7.84, 6.1, 0.99], [9.85, 2.76, 0.17], [1.47, 10.66, 10.18], [3.55, 2.71, 5.02], [6.13, 4.37, 4.29], [4.53, 1.7, 10.06], [10.67, 2.48, 7.85], [2.24, 7.95, 5.83], [2.74, 8.15, 2.16], [2.86, 6.28, 9.13], [8.97, 5.01, 6.65], [3.92, 4.58, 1.7], [9.44, 8.92, 6.64], [7.7, 9.53, 4.12], [0.48, 0.1, 4.49], [7.26, 2.12, 8.24], [6.27, 9.85, 0.8], [9.31, 0.34, 1.99], [8.77, 1.93, 5.23], [8.72, 3.94, 2.86], [0.78, 3.09, 3.68], [9.39, 10.55, 9.64], [7.35, 7.48, 8.76], [6.31, 2.26, 2.02], [0.78, 5.32, 0.91]], "N": [[10.11, 9.61, 3.16], [6.16, 8.74, 9.81], [7.7, 5.31, 5.11], [5.92, 9.73, 5.14], [2.1, 1.43, 3.8], [8.11, 9.64, 8.2], [4.58, 4.36, 5.72], [10.58, 0.83, 0.47], [2.56, 2.02, 0.48], [5.15, 9.91, 7.64], [8.9, 7.91, 4.98], [4.24, 6.52, 2.29], [2.7, 4.89, 10.74], [0.75, 6.52, 5.14], [0.09, 9.1, 9.6], [9.02, 6.32, 2.84], [10.02, 1.55, 3.56], [3.37, 0.04, 9.47], [6.42, 0.74, 9.54], [0.61, 3.42, 9.67], [2.46, 5.96, 7.08], [8.74, 3.05, 7.02], [1.06, 7.05, 1.86], [4.27, 7.28, 5.75], [7.26, 2.7, 4.03], [4.76, 5.81, 8.23], [8.24, 2.37, 1.41], [6.77, 4.78, 2.31], [5.05, 0.75, 1.24], [6.48, 7.53, 4.02]], "O": [[8.78, 10.6, 5.48], [2.29, 9.96, 1.29], [4.23, 1.1, 5.86], [7.5, 5.35, 8.06], [6.5, 5.86, 10.21], [6.81, 7.83, 1.53], [3.28, 2.94, 8.92], [1.84, 3.86, 5.35], [5.96, 3.4, 8.93], [7.27, 10.77, 2.64], [0.46, 9.34, 5.92], [8.88, 7.3, 10.23], [6.79, 7.65, 6.81], [9.34, 4.88, 0.45], [0.72, 6.43, 9.76], [0.15, 4.56, 7.11], [0.4, 0.68, 8.6], [10.66, 3.67, 1.95], [4.55, 3.01, 3.27], [0.11, 1.56, 6.02], [9.63, 7.2, 7.87], [8.29, 10.06, 0.44], [9.85, 3.87, 4.65], [6.7, 1.16, 6.59], [4.79, 9.01, 2.24], [2.62, 9.19, 7.3], [2.11, 8.75, 3.92], [2.13, 4.33, 2.57], [5.14, 3.31, 0.65], [9.04, 1.9, 9.23], [3.38, 8.13, 9.46]], "Si": [[3.68, 9.5, 8.49], [6.47, 10.02, 8.73], [1.26, 5.24, 6.1], [4.17, 5.76, 6.61], [5.53, 7.57, 2.55], [8.02, 6.68, 4.2], [5.75, 8.07, 5.61], [10.32, 7.52, 9.43], [2.23, 3.28, 10.09], [6.07, 5.01, 8.88], [5.44, 0.11, 6.27]]}}, "density": {"method": "The volume that VASP's r²SCAN+rVV10 gave after the learned potential's quench.", "known_error": "It was 4% from the measured density (root mean square) in 45 oxide glasses and dense films.", "g_per_cm3": 8.02}, "thermal_conductivity": {"method": "Calculated by the harmonic theory of Allen and Feldman, in r²SCAN+rVV10 without spin, by our plane-wave PAW DFT code. That relaxed the cell's atoms again at its volume, to 0.003 eV/Å, and found its force constants by perturbation theory, at 500 eV and Γ. They were interpolated to 4×4×4 wavevectors, with the long-ranged forces of the Born charges. A mode's diffusivity sums its couplings to the others by the heat flux, and we gave that sum's delta function a Gaussian's standard deviation of 1.3 meV, which is four spacings of the lower half of the modes. The modes have Bose–Einstein statistics, and the structure is frozen at every temperature. Anharmonicity, the long free paths of sound waves, any electrons' heat and a film's interfaces are left out.", "known_error": "It usually reads low, and it failed its check on films. For about 55 bulk oxide glasses at room temperature, it gave a median 0.8 of the measured value, and 0.65 to 1.1 for eight in ten. About a quarter of those were measured as diffusivities, which we multiplied by our own heat capacities. For 19 oxide and nitride films the median was 0.8 too, but that range was 0.5 to 1.6, and it predicted the changes between one laboratory's films no better than assuming none. In–Zn and In–Ga–Zn oxides read 0.45 to 0.75, and no oxide of Hf or Zr could be checked. Other temperatures are nearly unchecked, and the cold values can be much lower still, as Si₃N₄'s was at 100 K.", "at_300_k_w_per_m_k": 0.672, "along_x_y_and_z_at_300_k_w_per_m_k": [0.693, 0.666, 0.657], "by_temperature_w_per_m_k": {"100 K": 0.328, "150 K": 0.448, "200 K": 0.543, "250 K": 0.616, "300 K": 0.672, "400 K": 0.746, "500 K": 0.79, "600 K": 0.817}}, "dielectric_response": {"method": "Perturbation theory in r²SCAN+rVV10 by our DFT code, on a shifted 2×2×2 mesh, with the ions' part from the harmonic modes at Γ. One soft mode can dominate that part in a cell.", "known_error": "These weren't themselves checked against measurements. In 356 oxide cells both constants were a median 2% above those of a method in VASP, whose static constant erred by about 25% against measured oxides. That one was 1.6 to 1.8 times too high for five of nine films with much La or Zr, and only 0.4 to 0.6 of the four highest measured constants, those of Nb₂O₅, SrTa₂O₆, LaLuO₃ and a bismuth borate.", "electronic_dielectric_constant": 5.06, "static_dielectric_constant": 18.3, "mean_born_charges_e": {"Hf": 4.76, "N": -3.0, "O": -2.47, "Si": 3.48}}, "run_times": ["r²SCAN+rVV10 relaxation, perturbation theory with a field and Allen–Feldman sums in our DFT code (99 atoms): 997 s on 16 vCPUs (AMD EPYC)."]}